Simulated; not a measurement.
{"formula": "Mn22SiC6", "space_group": "Fm-3m", "property": "Bader charges", "method": {"name": "r²SCAN, with Bader's analysis of the density", "program": "our DFT code", "known_error": "In our tests on over 100 crystals, our DFT code's and VASP's mean charges of an element differed by 0.01 e in the median, and by about 0.3 e at most, in perchlorates, where our DFT code's match a calculation with all the electrons."}, "notes": ["Sites are numbered by element in the order of the structure's list, and are given only where an element's atoms differ by 0.05 e or more.", "A range is over the atoms of one site, which the magnetic order or its distortion makes unlike.", "A Bader charge is not an oxidation state: in a salt it's usually smaller, and in an alloy it also counts how the atoms share the space.", "Our own script averages the atoms' charges, and gives any maximum of the density on a bond between two like atoms of a non-metal or metalloid to those atoms.", "Electrons between the atoms, as in an electride, count as an atom's unless the density has a maximum there.", "The remaining notes are on the crystal's structure and ground state.", "A non-collinear magnetic order, of which none was calculated, may be lower.", "r²SCAN can give a metal moments that are too large, or that the real one lacks, and can choose the wrong order.", "r²SCAN's large moments on Mn made several metals' volumes over 5% too large in our tests."], "caution": "The crystal's structure or ground state is in some doubt; see the notes after the results.", "values": {"mean_charges_e": {"Mn": 0.43, "Si": -0.58, "C": -1.47}, "charges_of_unlike_sites_e": {"Mn1": 0.39, "Mn2": {"from": 0.41, "to": 0.54}, "Mn3": {"from": 0.33, "to": 0.43}}, "mean_basin_volumes_Å3": {"Mn": 10.6, "Si": 14.0, "C": 9.6}}, "structure": {"cell": {"a": 10.691}, "sites": [["Mn", "8c", 0.25, 0.25, 0.25], ["Mn", "32f", 0.3825, 0.3825, 0.3825], ["Mn", "48h", 0, 0.169, 0.169], ["Si", "4a", 0, 0, 0], ["C", "24e", 0.2888, 0, 0]], "relaxed_in": "r²SCAN", "starting_structure": "a calculated one from the Alexandria database"}, "ground_state": {"method": "r²SCAN", "program": "our DFT code", "energy_above_hull_meV_per_atom": 86, "magnetic_order": "antiferromagnetic"}, "notes_on_the_results": {"notes": ["The remaining notes are on the crystal's structure and ground state.", "In its magnetic order, a distortion strains the crystal by up to 2.0% and shifts atoms by up to 0.07 Å, which is averaged out in the structure that is given."]}, "run_times": {"this_property": ["Our DFT code, r²SCAN single point with Bader charges (29 atoms, 324 k-points, spin-polarised): 4.0 min on 16 vCPUs (Intel Xeon)."]}}